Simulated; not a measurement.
{"formula": "CaRuGa2", "space_group": "Pnma", "property": "electric field gradients and quadrupole couplings", "method": {"name": "r²SCAN", "program": "dft", "known_error": "In our tests on 74 crystals, 83 quadrupole couplings of various elements lay typically 10% from the measured ones, and within 25% four times in five, though small ones can be far off."}, "notes": ["The gradients are for atoms at rest. Vzz is the tensor's principal value of largest size. A coupling is the size of eQVzz/h, for the isotope's tabulated quadrupole moment Q (Stone, IAEA, INDC(NDS)-0833, 2021)."], "caution": "Some of these results are doubtful; see the notes after them.", "structure": {"cell": {"a": 7.362, "b": 6.802, "c": 6.007}, "sites": [["Ca", "4c", 0.0352, 0.25, 0.108], ["Ru", "4c", 0.3589, 0.25, 0.8421], ["Ga", "8d", 0.1549, 0.0524, 0.5884]], "relaxed_in": "r²SCAN", "starting_structure": "a guess, made by putting other elements into another crystal's structure, and relaxing or resizing it with learned potentials"}, "values": {"sites": {"Ca": {"Vzz_1e21_V_per_m2": -2.14, "asymmetry": 0.69, "isotope": "43Ca", "quadrupole_coupling_size_MHz": 2.11, "highest_NQR_line_MHz": 0.428}, "Ru": {"Vzz_1e21_V_per_m2": 6.51, "asymmetry": 0.82, "isotope": "101Ru", "quadrupole_coupling_size_MHz": 72.4, "highest_NQR_line_MHz": 19.7}, "Ga": {"Vzz_1e21_V_per_m2": 12.5, "asymmetry": 0.49, "Vzz_axis": "at 85° to its shortest bond (to Ru)", "isotope": "69Ga", "quadrupole_coupling_size_MHz": 51.8, "highest_NQR_line_MHz": 26.9}}}, "ground_state": {"method": "r²SCAN", "program": "dft", "energy_above_hull_meV_per_atom": 0, "magnetic_order": "none"}, "notes_on_the_results": {"notes": ["By Löwdin's projections, Ga's p orbital along the axis of Vzz holds 0.64 electrons, and the two across it 0.79 each on average. These counts move charge from anions to cations, so they compare only between sites with like neighbours, and to about 0.03 electron. In our tests an imbalance of under 0.2 electron followed the gradient poorly.", "At Ca and Ru, a coarser mesh of k-points may change the gradient by up to a quarter, or by 0.04 × 10²¹ V/m² where it is small.", "Where the asymmetry is near 1, Vzz's sign and axis say little."]}, "run_times": {"this_property": ["r²SCAN single point with electric field gradients, 2 runs (16 atoms): 14 s (300 k-points) and 23 s (672 k-points) on 16 vCPUs (AMD EPYC).", "r²SCAN single point (16 atoms, 300 k-points): 20 s on 16 vCPUs (AMD EPYC).", "Together these used 15 vCPU-minutes."]}}